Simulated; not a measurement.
{"formula": "Ti3Cu2Zn", "space_group": "P4/mmm", "property": "relaxed structure and formation energy", "method": {"name": "r²SCAN", "program": "dft", "known_error": "On alloys and other crystals with few anions or none in our tests, it missed measured formation enthalpies by 0.05 eV per atom and volumes by 1.5% on average. Its competing phases and elements may have used any of our builds. Put on one zero, their energies agreed within 0.13 meV per atom in nine of ten, but about one magnetic run in fifty ended in another state."}, "notes": ["DFT took every step of the relaxation. No distortion of lower symmetry was looked for, except any that an order of spins or orbitals brings, so the crystal may be unstable against one.", "The hull is built from a list of measured and predicted phases of these elements, in the same method. Most of those were relaxed by a learned potential and then loosely by DFT, which in a few left the potential's cell as it was.", "In our tests the cohesive energies of 22 transition metals missed by 0.4 eV per atom on average, and a compound carries its elements' errors in proportion.", "The states at the Fermi level are averaged over about 0.1 eV.", "A label such as Ti1 counts that element's sites, in the structure's order.", "The formation energy is relative to ω-Ti (lower in r²SCAN than its usual form), fcc Cu and hcp Zn.", "Our list of phases has no other structure of this formula, so none was compared.", "r²SCAN can give a metal moments that are too large, or that the real one lacks, and can choose the wrong order."], "caution": "Some of these results are doubtful; see the notes after them.", "structure": {"cell": {"a": 3.04, "c": 9.57}, "sites": [["Ti", "1a", 0, 0, 0], ["Ti", "2g", 0, 0, 0.3232], ["Cu", "2h", 0.5, 0.5, 0.1655], ["Zn", "1d", 0.5, 0.5, 0.5]], "relaxed_in": "r²SCAN", "before_relaxation": {"source": "a calculated one from the Alexandria database", "space_group": "P4/mmm", "cell": {"a": 3.077, "c": 9.494}, "sites": [["Ti", "1a", 0, 0, 0], ["Ti", "2g", 0, 0, 0.3264], ["Cu", "2h", 0.5, 0.5, 0.1681], ["Zn", "1d", 0.5, 0.5, 0.5]]}}, "values": {"formation_energy_eV_per_atom": -0.133, "energy_above_hull_meV_per_atom": 50, "cohesive_energy_eV_per_atom": 4.02, "band_gap_eV": 0.0, "states_at_fermi_level_per_eV_per_atom": 0.4, "unenhanced_sommerfeld_coefficient_mJ_per_K2_per_mol_of_atoms": 0.94, "density_g_per_cm3": 6.31, "volume_Å3_per_atom": 14.74, "magnetic_order": "antiferromagnetic", "kind_of_order_is_decided_in_this_method": true, "net_moment_μB_per_formula_unit": 0.0, "dimensions_of_bonding": 3, "is_polar": false, "nearest_neighbours_Å": {"Ti–Cu": 2.63, "Ti–Zn": 2.74}, "neighbours": {"Ti1": "8 Cu at 2.67 Å and 6 Ti (4 at 3.04 and 2 at 3.09 Å)", "Ti2": "4 Cu at 2.63 Å, 4 Zn at 2.74 Å and 6 Ti (4 at 3.04, 1 at 3.09 and 1 at 3.38 Å)", "Cu": "8 Ti (4 at 2.63 and 4 at 2.67 Å) and 4 Cu at 3.04 Å", "Zn": "8 Ti at 2.74 Å and 4 Zn at 3.04 Å"}, "shortest_distances_of_other_pairs_Å": {"Cu–Zn": 3.2}, "lowest_mixture_of_other_formulas": [{"formula": "TiCu", "space_group": "P4/nmm", "share_of_atoms": 0.667, "formation_energy_eV_per_atom": -0.143, "structure_is_from": "the Materials Project"}, {"formula": "TiZn", "space_group": "P4/mmm", "share_of_atoms": 0.333, "formation_energy_eV_per_atom": -0.263, "structure_is_by_analogy": true}], "energy_above_that_mixture_meV_per_atom": 50}, "notes_on_the_results": {"notes": ["Started from a learned potential's guess instead, DFT relaxes the crystal into another form, which isn't clearly lower."]}, "run_times": {"relaxation_and_ground_state": ["The learned potential PET-MAD, first guess at the structure, which DFT may not use (6 atoms): 11 s on 4 vCPUs (Intel Xeon).", "r²SCAN single point, 31 runs: from 7 s (6 atoms, 98 k-points, spin-polarised) to 58 s (6 atoms, 1,024 k-points, spin-polarised) on 4 vCPUs (Intel Xeon), summing to 13 min.", "r²SCAN single point, 6 runs (spin-polarised): from 11 s (12 atoms, 512 k-points) to 55 s (24 atoms, 128 k-points, light settings) on 16 vCPUs (Intel Xeon), summing to 2.1 min.", "r²SCAN relaxation, 11 runs (spin-polarised): from 14 s (6 atoms, 484 k-points, 6 steps) to 34 s (12 atoms, 648 k-points, 5 steps) on 16 vCPUs (Intel Xeon), summing to 3.9 min.", "r²SCAN relaxation (6 atoms, 144 k-points, spin-polarised, 4 steps): 17 s on 4 vCPUs (Intel Xeon).", "r²SCAN single point, 9 runs (12 atoms, spin-polarised, light settings): from 37 s (192 k-points) to 3.8 min (200 k-points) on 4 vCPUs (Intel Xeon), summing to 18 min.", "r²SCAN relaxation (12 atoms, 243 k-points, spin-polarised, 7 steps): 67 s on 16 vCPUs (Intel Xeon).", "r²SCAN single point with band energies (12 atoms, 512 k-points, bands at 147 k-points, spin-polarised): 19 s on 16 vCPUs (Intel Xeon).", "Together these used 4.1 vCPU-hours."]}}